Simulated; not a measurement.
{"formula": "NiGe2", "space_group": "Cmce", "property": "orbital make-up of the electronic states", "method": {"name": "r²SCAN, with Löwdin's projections of the states", "program": "our DFT code", "known_error": "In our tests on 61 crystals, our DFT code and VASP agreed within 0.05 eV on a centre and 1 point on a share nine times in ten, but another choice of orbitals often changes a share by 10 to 60% of itself, and typically moves a centre by 0.1 eV, or by 0.3 for an early metal's d and 0.7 for a metal's p."}, "notes": ["Our DFT code projects the states on free atoms' orbitals, made orthogonal by Löwdin's method, and our own script averages over energy, so counts and shares are approximate.", "A shell's centre is the mean energy of the middle 80% of its filled states, over all its element's atoms, and its marks are the means around their 10% and 90% points. Its count includes its share of the bonds, so a formally empty shell has one too.", "Energies are from the Fermi level, and states are counted down to −12 eV, or −17 for Ge 4s and Ge 4p. A shell may have gaps between its marks, so its centre is a mean and needn't be a level. Weight in a distant band can pull a mark far out, and the centre too.", "Densities of states are of both spins, and are converged to about 5%, except beside narrow peaks and in dips. Those at the Fermi level are averaged over about 0.1 eV, so beside a steep edge they take in its tail.", "The rest of the states lies in shells that aren't named, such as most elements' outer s, or in no orbital, as between the atoms. Most metals' empty p shells aren't projected on, so their neighbours' counts and shares take in part of that weight.", "The remaining notes are on the crystal's structure and ground state.", "A real form can lie above another if it is made at high pressure or temperature. DFT can also misrank two forms, as r²SCAN puts rutile above anatase, and hcp Co above bcc."], "structure": {"cell": {"a": 10.785, "b": 5.743, "c": 5.737}, "sites": [["Ni", "8d", 0.1156, 0, 0], ["Ge", "8e", 0.25, 0.2443, 0.25], ["Ge", "8f", 0, 0.1546, 0.3434]], "relaxed_in": "r²SCAN", "starting_structure": "a calculated one from the Materials Project"}, "values": {"filled_shells": {"Ni 3d": {"electrons_per_atom": 8.9, "centre_eV": -2.66, "lower_mark_eV": -4.4, "upper_mark_eV": -1.4}, "Ge 4s": {"electrons_per_atom": 1.5, "centre_eV": -8.86, "lower_mark_eV": -12.3, "upper_mark_eV": -2.8}, "Ge 4p": {"electrons_per_atom": 2.7, "centre_eV": -4.5, "lower_mark_eV": -9.9, "upper_mark_eV": -1.3}}, "states_at_the_fermi_level_per_eV_per_atom": 0.37, "mean_states_per_eV_per_atom_in_ranges_from_the_fermi_level": {"−1.5 to 0 eV": 0.39, "−0.3 to 0 eV": 0.4, "0 to 0.3 eV": 0.3, "0 to 1.5 eV": 0.39}, "shares_at_the_fermi_level_percent": {"Ni 3d": 39, "Ge 4p": 38, "Ge 4s": 18, "the rest": 4}, "states_at_the_fermi_level_per_eV_per_atom_of_its_element": {"Ni 3d": 0.43, "Ge 4s": 0.099, "Ge 4p": 0.21}}, "ground_state": {"method": "r²SCAN", "program": "our DFT code", "energy_above_hull_meV_per_atom": 89, "magnetic_order": "none"}, "notes_on_the_results": {"notes": ["Within 1.5 eV of the Fermi level the density of states, per eV and atom and averaged over about 0.1 eV, is highest (0.89) at the lower end of that range. Within 1.5 eV of the Fermi level it is lowest (0.23) at −0.65 eV.", "The remaining notes are on the crystal's structure and ground state.", "Another structure of this formula, one built by analogy with a form of NiSi₂, in space group Fm-3m, lies 26 meV per atom below the crystal."]}, "run_times": {"this_property": ["Our DFT code, r²SCAN single point with density of states (12 atoms, 294 k-points, 2,028-point k-mesh for the density of states): 30 s on 16 vCPUs (AMD EPYC)."]}}